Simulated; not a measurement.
{"formula": "Y3PdCd3Ge2", "space_group": "P-62m", "property": "orbital make-up of the electronic states", "method": {"name": "r²SCAN, with Löwdin's projections of the states", "program": "our DFT code", "known_error": "In our tests on 61 crystals, our DFT code and VASP agreed within 0.05 eV on a centre and 1 point on a share nine times in ten, but another choice of orbitals often changes a share by 10 to 60% of itself, and typically moves a centre by 0.1 eV, or by 0.3 for an early metal's d and 0.7 for a metal's p."}, "notes": ["Our DFT code projects the states on free atoms' orbitals, made orthogonal by Löwdin's method, and our own script averages over energy, so counts and shares are approximate.", "A shell's centre is the mean energy of the middle 80% of its filled states, over all its element's atoms, and its marks are the means around their 10% and 90% points. Its count includes its share of the bonds, so a formally empty shell has one too.", "In our tests against measurement (in arXiv:1505.05245 and arXiv:2007.11150), r²SCAN put the d states of Zn and Cd 1.6 to 3.2 eV too high.", "Energies are from the Fermi level, and states are counted down to −12 eV, or −17 for Y 4d, Cd 4d, Ge 4s and Ge 4p. A shell may have gaps between its marks, so its centre is a mean and needn't be a level. Weight in a distant band can pull a mark far out, and the centre too.", "Densities of states are of both spins, and are converged to about 5%, except beside narrow peaks and in dips. Those at the Fermi level are averaged over about 0.1 eV, so beside a steep edge they take in its tail.", "The rest of the states lies in shells that aren't named, such as most elements' outer s, or in no orbital, as between the atoms. Most metals' empty p shells aren't projected on, so their neighbours' counts and shares take in part of that weight.", "The d shell of Y is wide enough to take in part of the neighbours' states, so its weight in the filled states and at the Fermi level can be too high."], "structure": {"cell": {"a": 7.291, "c": 4.255}, "sites": [["Y", "3f", 0.4115, 0, 0], ["Pd", "1a", 0, 0, 0], ["Cd", "3g", 0.7547, 0, 0.5], ["Ge", "2d", "1/3", "2/3", 0.5]], "relaxed_in": "r²SCAN", "starting_structure": "a guess, made by putting other elements into another crystal's structure, and relaxing or resizing it with learned potentials"}, "values": {"filled_shells": {"Y 4d": {"electrons_per_atom": 2.2, "centre_eV": -2.25, "lower_mark_eV": -6.8, "upper_mark_eV": -0.4}, "Pd 4d": {"electrons_per_atom": 9.4, "centre_eV": -3.1, "lower_mark_eV": -4.0, "upper_mark_eV": -2.3}, "Cd 4d": {"electrons_per_atom": 9.9, "centre_eV": -9.15, "lower_mark_eV": -9.6, "upper_mark_eV": -8.7}, "Ge 4s": {"electrons_per_atom": 1.5, "centre_eV": -8.81, "lower_mark_eV": -10.0, "upper_mark_eV": -5.3}, "Ge 4p": {"electrons_per_atom": 3.5, "centre_eV": -2.52, "lower_mark_eV": -5.1, "upper_mark_eV": -1.1}}, "states_at_the_fermi_level_per_eV_per_atom": 0.27, "mean_states_per_eV_per_atom_in_ranges_from_the_fermi_level": {"−1.5 to 0 eV": 0.43, "−0.3 to 0 eV": 0.31, "0 to 0.3 eV": 0.3, "0 to 1.5 eV": 0.41}, "shares_at_the_fermi_level_percent": {"Y 4d": 59, "Ge 4p": 12, "Pd 4d": 3, "Cd 4d": 1, "the rest": 25}, "states_at_the_fermi_level_per_eV_per_atom_of_its_element": {"Y 4d": 0.49, "Pd 4d": 0.063, "Cd 4d": 0.01, "Ge 4s": 0.004, "Ge 4p": 0.15}}, "ground_state": {"method": "r²SCAN", "program": "our DFT code", "energy_above_hull_meV_per_atom": 0, "magnetic_order": "none"}, "notes_on_the_results": {"notes": ["Within 1.5 eV of the Fermi level the density of states, per eV and atom and averaged over about 0.1 eV, is highest (0.72) at the lower end of that range. Within 1.5 eV of the Fermi level it is lowest (0.27) at −0.05 eV."]}, "run_times": {"this_property": ["Our DFT code, r²SCAN single point with density of states (9 atoms, 288 k-points, 1,936-point k-mesh for the density of states): 43 s on 16 vCPUs (Intel Xeon)."]}}